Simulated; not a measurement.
{"property": "capture of carriers at a defect's level", "host": "monoclinic HfO₂", "formula": "HfO2", "space_group": "P2_1/c", "defect": "S on a site of O next to Si on a site of Hf", "symbol": "S_O–Si_Hf", "level": "(+3/+2)", "lies_on": "site 2 of O's 2 kinds (3 Hf at a mean 2.08 Å in the crystal)", "series": ["Capture at the levels of S_O–Si_Hf in monoclinic HfO₂", "Capture at the (+3/+2) level of S_O in monoclinic HfO₂, alone and with a neighbouring defect", "Capture at the (+3/+2) level of Si_Hf in monoclinic HfO₂, alone and with a neighbouring defect"], "method": "Every value is calculated by DFT, and not measured, in our plane-wave PAW DFT code. Each is under its method's name: the screened hybrid HSE06; DD-r²SCAN, which is r²SCAN with a share of 1/ε∞ = 0.22 of unscreened exact exchange; the middle-range hybrid HISS; or plain r²SCAN, whose gap is too narrow. The cell has 144 sites, on r²SCAN's lattice, with one mean-value k-point and smooth cutoffs centred on 510 eV (HSE06 and HISS) and 540 eV (DD-r²SCAN and r²SCAN). Each charge's start came from a search of many sites, shapes and spins in r²SCAN and HSE06, on an earlier build. HSE06 relaxed those starts. To find two states that a downhill path joins, one charge's structure is then given the other charge and relaxed. Each method relaxed both states at those spins, and followed each along the line through the minima, with closed shells kept unpolarised. Lower electronic states were searched for at both minima's structures, and not at the other points. The points take a looser SCF tolerance than the default, which moved a test's energy by under 0.2 meV. Where the carrier leaves its orbital on the defect, the difference of the two curves is extended as a straight line. Levels have Kumagai and Oba's correction (Phys. Rev. B 89, 195205), and count from that method's own band edges. The ions beyond the cell are added, as a second vibration that a point charge displaces, to the relaxation energies, Huang–Rhys factors, light, barriers and cross-sections. Cross-sections follow Alkauskas, Yan and Van de Walle (Phys. Rev. B 90, 075202), on each method's anharmonic curves. All take HSE06's electron–phonon coupling with the bands within 26 meV of the edge, uncorrected for the cell's charge, and a point charge's Sommerfeld factor at HSE06's harmonic mean mass. That analysis is by our own code. There is no spin–orbit coupling, dispersion term, vibrational entropy or narrowing of the gap by vibrations.", "lab_check": {"result": "This kind missed most of the marks that were set before it was compared with measurements. Only its levels passed. The figures are HSE06's, mostly for Si, Ge and GaN, and no gate oxide or silicon nitride was checked.", "levels": "Passed in HSE06 and DD-r²SCAN, and missed in the other two. 55 of 57 were found, and missed by 0.13 eV on average (10% of the gap), and by up to 0.67. DD-r²SCAN's missed by 0.13, HISS's by 0.18 and r²SCAN's by 0.28. Differences within a host missed by 0.14 eV, which is 90% of their mean size, though those over 0.2 eV had the right sign in 93% of pairs. The only three in oxides (Ga₂O₃ and ZnO) were all about 0.4 eV too shallow (34 to 71% of their depth). HSE06's gaps of GaN and AlN are 8% too narrow, and the other hybrids' 5 to 16% too wide. Oxides' gaps may be further off.", "relaxation_energies": "Missed. 20 were too large by 0.17 eV on average (53% of the measured mean), as an offset and not a factor, and the other hybrids' were larger still. In GaN about 0.07 eV of that comes from how the measured ones are defined. Changes within a host were good to 28%, and those over 0.1 eV had the right sign in 96% of pairs. Ten phonon energies were 37% too low, largely as they leave out the ions beyond the cell.", "light": "Missed. All 16 energies were too low, by 0.45 eV on average (17%; DD-r²SCAN's missed by 12% and HISS's by 11%) and by up to 1.3 in ZnO, though changes over 0.2 eV within a host all had the right sign. Ten widths in GaN were within 11% on average, but their order was unreliable.", "cross_sections": "Missed badly. 30 of 44 got a value. The 16 that release under three times their relaxation energy were off by a median factor of 10, and by up to 10⁵. The other 14 were off by a median factor of about 6,000, and by up to 10¹⁰ or more, nearly all too low, as were all 7 at attractive centres.", "barriers": "Missed. The cross-sections' own had a value for only 11, which missed by 0.02 eV on average, or as much as their size. Of the 16 classical barriers on the curves, 8 were under 0.1 eV, and the rest were 0.12 to 2.3 eV. So a high barrier or a small cross-section here doesn't show that the real capture is slow."}, "known_error": "A random sample, of 69 levels of 25 defects, was repeated in HSE06 in a cell about twice as large, at one k-point. In gaps over 2 eV the levels moved by 0.3% of the gap on average, the relaxation energies by 1.5% of their mean and the barriers by 5% of theirs. In narrower gaps those were 1.3%, 7% and 27%, the last mostly in a few cases. Cross-sections typically moved under twofold, but at worst by over 10⁵ (in Ge). By the later, fuller set of those repeats, about one in nine distances between the minima, and one in seven Huang–Rhys factors, moved by 10% or more. Searching 26 crossings in all coordinates changed their barriers by about 20% of their mean, and lowered 5 by over 0.1 eV. In a small cell, VASP's HSE06 repeated 172 sums of the two relaxation energies to 0.3% of their mean in the wider gaps, and to 0.5% in the narrower. In one more it ended in another electronic state, and was 55% higher. A barrier that rests on an extended curve is rough. Searching 61 defects again, with three times the random moves, found a lower state at 7 of their 183 stable charges (4%).", "definitions": "Q is the mass-weighted distance along the straight line from the higher charge's minimum (x = 0) to the lower's (x = 1). A charge's relaxation energy is its energy at the other's structure above its own minimum. Its phonon energy is from the cell's curvature along Q about that minimum, and its Huang–Rhys factor counts the phonons in its relaxation. A barrier on the curves is the least classical energy at which the two states meet, with the carrier at its band's edge. Tunnelling or a crossing off the line can make a real activation energy far lower, and a repulsive centre's field adds to it. Marcus's is (released − λ)²/4λ, for the mean relaxation energy λ, where the two are within twofold. A capture is inverted if it releases more than the final charge's relaxation energy. Light's energies are vertical ones, between the level and that band's edge. They're given where they lie in the gap and both charges keep the carrier on the defect, and don't show that it glows. A width is at half height, for a Gaussian. It takes one vibration along the line for all those in the cell, and so is narrower than they would give wherever soft and stiff ones both take part. A cross-section is for direct capture by many phonons alone, into one final structure, and is the coefficient over √(3kT/m), with the density-of-states mass. It leaves out capture through excited or hydrogen-like states, other vibrations, Auger capture and light, so a real one can be far larger. The carrier is taken to be in its band, though many oxides trap holes by themselves. A host's atom between the sites, with an empty site beside it, has sometimes just swung aside by about 1 Å, with its bonds whole. A small v is a vacancy.", "notes_with_values_in_HSE06_unless_they_name_another_method": ["In this host HSE06 traps a hole with no defect, about 0.11 eV from its band's edge. So a defect binds one only by as much as its level is deeper than that.", "Some of these results are doubtful; see the notes after them."], "band_gap_eV": {"HSE06": 5.72, "DD-r²SCAN": 6.58, "HISS": 6.58, "r²SCAN": 4.59}, "level_above_valence_band_eV": {"HSE06": 1.07, "DD-r²SCAN": 1.46, "HISS": 1.49, "r²SCAN": 0.39}, "distance_between_the_minima_u½Å": {"HSE06": 2.97, "DD-r²SCAN": 2.99, "HISS": 3.0, "r²SCAN": 2.82}, "longest_move_of_an_atom_Å": {"HSE06": 0.24, "DD-r²SCAN": 0.24, "HISS": 0.25, "r²SCAN": 0.22}, "part_of_each_relaxation_energy_from_ions_beyond_the_cell_eV": 0.28, "states": [{"charge": 3, "net_spin_μB": 1, "structure_in_HSE06": "One Si lies between the sites, with 3 O at 1.60 to 1.62 Å and 1 S at 2.13 Å. One S lies between the sites, with 1 O at 1.62 Å, 1 Si at 2.13 Å and 4 Hf at 2.96 to 3.16 Å. A 3-fold site of O is empty, 2.82 Å from the Si and 1.25 Å from the S. Those two atoms are 2.13 Å apart.", "relaxation_is_a_rough_one_from_an_extended_curve_in": "r²SCAN", "relaxation_energy_eV": {"HSE06": 1.17, "DD-r²SCAN": 1.22, "HISS": 1.3, "r²SCAN": 0.99}, "phonon_energy_meV": {"HSE06": 31, "DD-r²SCAN": 31, "HISS": 33, "r²SCAN": 29}, "Huang_Rhys_factor": {"HSE06": 32.0, "DD-r²SCAN": 33.0, "HISS": 34.0, "r²SCAN": 28.0}}, {"charge": 2, "net_spin_μB": 0, "structure_in_HSE06": "One Si lies 0.89 Å from a 7-fold site of Hf, with 3 O at 1.61 to 1.64 Å and 1 S at 2.13 Å. One S lies between the sites, with 1 O at 1.66 Å, 1 Si at 2.13 Å and 4 Hf at 2.91 to 3.04 Å. A 3-fold site of O is empty, 2.71 Å from the Si and 1.07 Å from the S. Those two atoms are 2.13 Å apart.", "relaxation_energy_eV": {"HSE06": 1.51, "DD-r²SCAN": 1.58, "HISS": 1.68, "r²SCAN": 1.33}, "phonon_energy_meV": {"HSE06": 33, "DD-r²SCAN": 34, "HISS": 35, "r²SCAN": 33}, "Huang_Rhys_factor": {"HSE06": 40.0, "DD-r²SCAN": 42.0, "HISS": 43.0, "r²SCAN": 36.0}}], "electron_capture": {"reaction": "S_O–Si_Hf(+3) + e⁻ → S_O–Si_Hf(+2)", "centre": "attractive", "energy_released_eV": {"HSE06": 4.65, "DD-r²SCAN": 5.12, "HISS": 5.09, "r²SCAN": 4.2}, "barrier_rests_on_an_extended_curve_in": "HSE06, HISS and r²SCAN", "Marcus's_barrier_eV": {"HSE06": 2.04, "DD-r²SCAN": 2.47, "HISS": 2.17, "r²SCAN": 1.98}, "emitted_light_eV": {"HSE06": 3.14, "DD-r²SCAN": 3.54, "HISS": 3.41, "r²SCAN": 2.86}, "its_width_at_0_K_eV": {"HSE06": 0.63, "DD-r²SCAN": 0.65, "HISS": 0.67, "r²SCAN": 0.6}, "absorbed_light_that_frees_the_carrier_eV": {"DD-r²SCAN": 6.34, "HISS": 6.38}, "doubts_on_the_cross_section": "In HSE06 the capture releases over three times its relaxation energy, where one vibration gives far too little, and other routes usually take over. An attractive centre often captures much faster through its hydrogen-like states.", "direct_multiphonon_cross_section_at_300_K_cm²": {"HSE06": "under 1e-24", "DD-r²SCAN": "under 1e-24", "HISS": "under 1e-24", "r²SCAN": "under 1e-24"}, "in_HSE06": {"coupling_eV_per_u½Å": 0.007, "coupling_taken_at": "S_O–Si_Hf(+2)", "Sommerfeld_factor_at_300_K": 31.0}}, "hole_capture": {"reaction": "S_O–Si_Hf(+2) + h⁺ → S_O–Si_Hf(+3)", "centre": "repulsive", "energy_released_eV": {"HSE06": 1.07, "DD-r²SCAN": 1.46, "HISS": 1.49, "r²SCAN": 0.39}, "barrier_on_the_curves_eV": {"HSE06": 0.0, "DD-r²SCAN": 0.02, "HISS": 0.01}, "Marcus's_barrier_eV": {"HSE06": 0.01, "DD-r²SCAN": 0.0, "HISS": 0.0, "r²SCAN": 0.13}, "emitted_light_eV": {"DD-r²SCAN": 0.24, "HISS": 0.19}, "absorbed_light_that_frees_the_carrier_eV": {"HSE06": 2.58, "DD-r²SCAN": 3.04, "HISS": 3.17, "r²SCAN": 1.72}, "doubts_on_the_cross_section": "The coupling along the line is very weak, as it is where symmetry forbids it, so other vibrations, or a band just past the edge, may carry the capture. A point charge overstates the repulsion of so heavy or weakly screened a carrier.", "direct_multiphonon_cross_section_at_300_K_cm²": {"HSE06": 2.1e-21, "DD-r²SCAN": 1.7e-21, "HISS": 2e-21, "r²SCAN": 3.6e-23}, "its_range_among_the_hybrids_in_decades": 0.1, "in_HSE06": {"coupling_eV_per_u½Å": 0.0032, "coupling_taken_at": "S_O–Si_Hf(+3)", "Sommerfeld_factor_at_300_K": 6.9e-06, "coefficient_at_300_K_cm³_per_s": 1.4e-14, "cross_section_cm²": {"150 K": 6.8e-23, "450 K": 1e-20}, "its_activation_energy_near_300_K_eV": 0.11}}, "agreement_between_methods": {"the_level_lies": {"in the gap's lower half": "HSE06, DD-r²SCAN, HISS and r²SCAN"}, "the_lower_barrier_on_the_curves_is": {"the hole's": "HSE06, DD-r²SCAN, HISS and r²SCAN"}, "the_electron's_capture_is": {"inverted": "HSE06, DD-r²SCAN, HISS and r²SCAN"}, "the_hole's_capture_is": {"not inverted": "HSE06 and r²SCAN", "inverted": "DD-r²SCAN and HISS"}, "range_of_λ_among_the_hybrids_as_percent_of_its_mean": 10}, "atoms_in_HSE06": {"orbital_that_takes_the_carrier": "By Löwdin's projections at x = 0.5 and one k-point, which can make like atoms differ, it has 44% on S1 (mostly p) and 28% on O5 (mostly p), and 2% on the half of the atoms that is furthest from the defect.", "bonds_and_near_distances_that_change_most_Å_from_+3_to_+2": ["S1–O5 2.24 → 2.66", "Hf1–S1 3.156 → 2.913", "Hf5–O5 2.208 → 2.067", "Hf4–O5 2.172 → 2.089", "Hf4–O10 2.128 → 2.203", "Hf2–S1 3.113 → 3.044", "Hf3–O5 2.215 → 2.153"], "columns": "atom | place at x = 0, in Å from the defect's middle | move to x = 1, in Å | moments at x = 0 and 1, in μB | Bader charges likewise", "nearest_atoms": ["Si1 | -0.44 -1.54 0.20 | 0.01 0.11 0.00 | 0.01 0.00 | 3.22 3.20", "S1 | -0.19 0.57 0.33 | 0.18 0.09 -0.06 | 0.43 0.00 | 0.24 -0.20", "O1 | 1.10 -1.80 0.54 | -0.02 -0.04 0.03 | 0.01 0.00 | -1.55 -1.55", "O2 | -1.12 -2.06 -1.16 | 0.01 0.04 0.01 | 0.00 0.00 | -1.58 -1.58", "O3 | 0.36 0.42 1.84 | 0.03 -0.03 0.03 | 0.04 0.00 | -1.32 -1.28", "Hf1 | 2.50 2.12 -0.24 | -0.03 -0.02 0.00 | 0.03 0.00 | 2.72 2.72", "O5 | -2.19 0.68 1.31 | -0.20 0.06 0.12 | 0.34 0.00 | -1.18 -1.36", "Hf2 | -0.18 1.68 -2.58 | 0.00 0.00 -0.01 | 0.01 0.00 | 2.74 2.73", "O7 | 1.56 2.62 -2.02 | 0.00 0.00 -0.02 | 0.00 0.00 | -1.38 -1.38", "O9 | 1.03 0.12 -3.09 | 0.00 0.00 -0.02 | 0.01 0.00 | -1.36 -1.37", "Hf3 | -1.07 1.74 2.90 | -0.02 -0.05 -0.05 | 0.01 0.00 | 2.78 2.77", "Hf4 | -2.75 2.06 -0.27 | 0.06 -0.07 0.05 | 0.01 0.00 | 2.79 2.79", "Hf5 | -3.22 -0.96 2.39 | 0.00 0.06 0.00 | 0.01 0.00 | 2.79 2.79"]}, "curves_in_HSE06": {"columns": "x | Q in u½Å | the cell's energy in eV above its own minimum, of S_O–Si_Hf(+3) | of S_O–Si_Hf(+2). Brackets mark a point that the curve leaves out, as one charge's electrons are changing their state there or before it, and a dash one that wasn't obtained.", "points": ["-1.58 | -4.70 | 2.574 | (7.090)", "-1.14 | -3.39 | 1.381 | (5.418)", "-0.75 | -2.24 | 0.607 | 3.796", "-0.38 | -1.13 | 0.152 | 2.372", "0.00 | 0.00 | 0.000 | 1.231", "0.25 | 0.74 | 0.061 | 0.685", "0.50 | 1.49 | 0.237 | 0.301", "0.75 | 2.23 | 0.516 | 0.074", "1.00 | 2.97 | 0.888 | 0.000", "1.34 | 3.99 | (1.502) | 0.136", "1.72 | 5.11 | (2.006) | 0.595", "2.11 | 6.27 | – | 1.397", "2.52 | 7.49 | – | 2.600"]}, "host_crystal": {"primitive_cell_Å": ["5.1136 0.0000 -0.0068", "0.0000 5.1816 0.0000", "-0.8647 0.0000 5.2237"], "supercell_matrix": [[-1, 2, -1], [1, 2, 1], [2, -1, -1]], "nearest_image_Å": 12.4, "means_over_directions_in_r²SCAN": {"optical_permittivity": 4.55, "static_permittivity": 17.6, "mean_longitudinal_optical_phonon_meV": 83}, "masses_of_one_band_and_valley_in_HSE06": {"electron": {"density_of_states": 1.6, "harmonic_mean": 1.3}, "hole": {"density_of_states": 3.1, "harmonic_mean": 2.7}}}, "notes_on_the_results": {"notes_with_values_in_HSE06_unless_they_name_another_method": ["In S_O–Si_Hf(+3), S has left its site.", "S_O–Si_Hf(+3) is never the lowest charge (a negative U), by at least 1.23 eV: +4 and 0 are equal at 2.14 eV from the valence band's edge, though their lowest states and its own aren't all on one kind of site.", "In S_O–Si_Hf(+2), S has left its site.", "S_O–Si_Hf(+2) is never the lowest charge (a negative U), by at least 0.15 eV: +4 and 0 are equal at 2.14 eV from the valence band's edge, though their lowest states and its own aren't all on one kind of site."]}, "run_times": ["HSE06 relaxation and search for lower electronic states in our DFT code, 3 runs (144 atoms): 30 to 38 s each on one H100.", "HSE06 in our DFT code: both charges' relaxations, the points of both curves, and the searches for lower electronic states (144 atoms): 279 s on one H100.", "HSE06 relaxation of the perfect supercell, and band edges in the primitive cell, in our DFT code (144 atoms): 19 s on one H200.", "HSE06 electron–phonon couplings with the band edges in our DFT code (144 atoms): 151 s on one H100.", "DD-r²SCAN in our DFT code: both charges' relaxations, the points of both curves, and the searches for lower electronic states (144 atoms): 278 s on one H100.", "DD-r²SCAN relaxation of the perfect supercell, and band edges in the primitive cell, in our DFT code (144 atoms): 17 s on one H200.", "HISS in our DFT code: both charges' relaxations, the points of both curves, and the searches for lower electronic states (144 atoms): 311 s on one H100.", "HISS relaxation of the perfect supercell, and band edges in the primitive cell, in our DFT code (144 atoms): 49 s on one H200.", "r²SCAN in our DFT code: both charges' relaxations, the points of both curves, and the searches for lower electronic states (144 atoms): 1,335 s on 32 vCPUs (AMD EPYC 9755).", "r²SCAN relaxation of the perfect supercell, and band edges in the primitive cell, in our DFT code (144 atoms): 20 s on 32 vCPUs (AMD EPYC)."]}